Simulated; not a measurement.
{"formula": "Ag3ThBr8", "space_group": "R-3m", "property": "magnetic ordering temperature, exchange couplings and magnons", "method": {"name": "r²SCAN linear response, with a classical Monte Carlo", "program": "The DFT code and UppASD 6.0.2"}, "notes": ["These values belong to the calculated collinear order, which may well not be the real one, and another order would have others.", "The spins are turned slightly, with all the electrons free to relax, and the energy is mapped on E = −Σ J e·e over pairs of unit vectors, so a positive J favours parallel spins.", "The Curie–Weiss temperature is much rougher than an ordering temperature, and can have the wrong sign where couplings compete.", "A coupling's neighbours are the number of such pairs that an atom of its first site has, on average.", "An element's sites are numbered as they come in the structure.", "The values leave out spin–orbit coupling.", "The remaining notes are on the crystal's structure and ground state.", "Without a U, r²SCAN+rVV10 can turn an insulating oxide or halide with moments into a metal.", "r²SCAN+rVV10 can give a metal moments that are too large, or that the real one lacks, and can choose the wrong order."], "caution": "Some of these results are doubtful; see the notes after them.", "structure": {"cell": {"a": 8.045, "c": 19.033}, "sites": [["Ag", "9d", 0.5, 0, 0.5], ["Th", "3b", 0, 0, 0.5], ["Br", "6c", 0, 0, 0.238], ["Br", "18h", 0.1637, 0.8363, 0.5899]], "relaxed_in": "r²SCAN+rVV10", "starting_structure": "a calculated one from the Alexandria database"}, "values": {"curie_temperature_K": 79, "mean_field_temperature_K": 170, "curie_weiss_temperature_K": 161, "model_keeps_the_order": true, "magnon_bandwidth_meV": 807, "mean_spins_with_what_they_induce_μB": {"Ag": 0.19, "Br1": 0.21}, "chief_couplings": [{"pair": "Ag–Br1", "distance_Å": 2.69, "neighbours": 2, "J_meV": 16.3}, {"pair": "Ag–Br1", "distance_Å": 6.29, "neighbours": 4, "J_meV": -0.47}, {"pair": "Ag–Br1", "distance_Å": 6.41, "neighbours": 4, "J_meV": 0.16}, {"pair": "Ag–Ag", "distance_Å": 4.02, "neighbours": 4, "J_meV": -3.1}, {"pair": "Ag–Ag", "distance_Å": 8.04, "neighbours": 6, "J_meV": 0.8}, {"pair": "Br1–Br1", "distance_Å": 5.38, "neighbours": 3, "J_meV": 4.1}]}, "ground_state": {"method": "r²SCAN+rVV10", "program": "dft", "energy_above_hull_meV_per_atom": 47, "magnetic_order": "ferromagnetic", "kind_of_order_is_decided_in_this_method": false}, "notes_on_the_results": {"notes": ["No d or f shell in it has a moment of over 0.25 μB, so the model takes the atoms with the largest moments for its spins. Such moments needn't act as rigid spins, so its temperatures may be far off.", "An oxide or a halide without a gap is often a false metal, whose couplings can be far from the real crystal's.", "In this calculation it is a metal. Divalent silver is like divalent copper, for which KCuF₃ came out over four times too warm, and it has hardly been tested here.", "All of one atom's couplings add up to: Ag +24.3, Br1 +62.2 meV. The model fades them out between 12 and 24 Å, and each sum is of the faded ones, though the chief couplings are given whole.", "In the model this order is stable against every small turn, so no spiral, canting or other order lies lower.", "Moments this small change their size as they turn, which the model leaves out, so the temperatures may be wrong by a factor of two or more.", "The magnons are from linear spin-wave theory without anisotropy, and the stiffness D of ħω = Dq² is 631 meV Å², the geometric mean of three principal values that run from 370 to 820. That is an exchange stiffness A of 0.70 pJ/m. But the long waves depend too much on distant couplings for that to be given as a value. The higher magnons would be broadened by the electrons' spin flips. The model holds these small moments at a fixed size, so its magnons may be far off.", "The response is on a k-mesh of 252 points, with a smearing of 0.1 eV.", "A metal's distant couplings converge slowly. In our test on 142 metals of up to 16 atoms, by the force theorem, a k-mesh 1.5 times as fine, with the couplings faded out by 36 Å, changed the mean-field temperature by a median 1%. It changed those stiffnesses and magnon speeds that we would give as values by a median 3%, and one in ten by over 14%, and it reversed the order's stability against small turns in 9 of the metals.", "The remaining notes are on the crystal's structure and ground state.", "The crystal's relaxation began in space group C2/m with 12 atoms in the primitive cell, and ended within 0.03 Å of the higher symmetry of space group R-3m.", "The magnetic order is undecided, since a rougher run with opposed spins, which are slight within the atomic spheres, ended near or below parallel spins and wasn't followed up.", "The ground state's Fermi level lies less than 0.1 eV below a gap of about 3.1 eV, with 1 hole between them for every 12 atoms."]}, "run_times": {"this_property": ["r²SCAN single point (12 atoms, 48 k-points, spin-polarised, light settings): 14 s on 4 vCPUs (Intel Xeon).", "r²SCAN single point with exchange couplings (12 atoms, 252 k-points, spin-polarised): 8.0 min on 16 vCPUs (Intel Xeon).", "UppASD, classical Heisenberg Monte Carlo temperature scan with the model's ground state and spin waves (5 spins and 2,041 couplings per cell, supercells of some thousands of spins): 5.1 min on 2 vCPUs (AMD EPYC).", "Together these used 2.3 vCPU-hours."]}}